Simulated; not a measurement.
{"material": "amorphous Tb₀.₈Sr₀.₂O₁.₄ on 4H-SiC", "family": "amorphous insulators on GaN and silicon carbide", "design": {"channel": "4H-SiC", "host": "Tb", "guest": "Sr", "share": 0.2, "nitrogen": 0}, "what": "one periodic stack of amorphous Tb₀.₈Sr₀.₂O₁.₄ and 4H-SiC(0001), with two interfaces", "formula": "Sr8Tb32C120H24O68Si120", "method": "Quenched from the melt with the learned potential PET-MAD, and partly relaxed in r²SCAN (our DFT code) with the channel's inner planes held. The barriers use this stack's line-up, HSE06 edges for the channel, and dielectric-dependent PBE0 edges for the vibrating glass. The channel is two mirrored halves, whose backs are capped with hydrogen and face each other across a gap.", "check_against_measurements": {"summary": "Barriers for holes were compared with 18 photoemission values from three groups, mostly of simple oxides on GaN. A change of insulator within one group's values was 0.63 eV off, against 1.03 eV for predicting no change, but among the metal oxides alone it was hardly better than predicting no change. Barriers for electrons failed the same check (1.6 eV off, no better than no change), and oxynitrides, the interface's own dipole and the other properties are unchecked.", "properties": {"barrier for holes": {"bar": "missed, with an error in a change of 0.63 eV, where 0.5 was allowed and predicting no change gives 1.03", "least_change_taken_as_resolved": "0.65 eV"}}, "failed": {"barrier for electrons": "an error in a change of 1.63 eV, against a bar of 0.50 and 1.60 for predicting no change"}}, "known_limit": "Against 12 measured cases on GaN and SiC, ten of this method's conduction edges were within about 0.8 eV, as often high as low. MgO's was about 3 eV too low, and that of an oxide of Al and Ti 1.5 eV too high. So a change in the barrier for electrons between insulators was no better than predicting none. Where our DFT code holds a lanthanide's 4f shell in the core, it uses pslibrary's PAW files with an added f projector. That projector was set by agreement with VASP, so a repeat in VASP isn't wholly independent.", "caveats": ["The learned potential treated Tb as Y. DFT has Tb with its 4f shell in the core, so the edges leave out any 4f levels.", "By our own rule, a cell is partly crystallised if its cations' strongest Bragg peak is over half a perfect crystal's. Glassy ones have 0.15 to 0.4 of it, and some lie between.", "The hybrid's gaps of these glasses can miss those of real films by about 2 eV either way. Silica's is 9.9 eV against a measured 8.9 (Afanas'ev and Stesmans, 2000), and MgO's barriers on GaN are 2.3 eV for holes and 0.1 for electrons, against a measured 1.2 and 2.8 (Supardan and colleagues, 2019)."], "quench_ps": 13.8, "partly_crystallised": false, "strongest_bragg_peak_of_the_cations": 0.273, "barriers_ev": {"electrons": -0.6, "holes": 2.639}, "r2scan_gap_at_one_k_point_ev": 1.446, "largest_force_left_ev_angstrom": 0.119, "structure_from_learned_potential": {"lattice_angstrom": [[9.228, 5.328, 0.0], [-9.228, 5.328, 0.0], [0.0, 0.0, 48.463]], "sites_fractional": [["Si", 0.0049, 0.5016, 0.5652], ["Si", 0.1661, 0.8349, 0.5659], ["Si", 0.001, 0.9998, 0.567], ["Si", 0.1672, 0.3316, 0.5655], ["Si", 0.3367, 0.6706, 0.5644], ["Si", 0.3348, 0.1668, 0.5671], ["Si", 0.4948, 0.4981, 0.5656], ["Si", 0.6631, 0.8277, 0.5659], ["Si", 0.5047, 0.0057, 0.5656], ["Si", 0.669, 0.3375, 0.566], ["Si", 0.8354, 0.6673, 0.5654], ["Si", 0.8339, 0.167, 0.5666], ["C", 0.1683, 0.6695, 0.5523], ["C", 0.3345, 0.0008, 0.5531], ["C", 0.1676, 0.1651, 0.5533], ["C", 0.3312, 0.5006, 0.552], ["C", 0.5025, 0.8371, 0.5523], ["C", 0.5002, 0.3331, 0.553], ["C", 0.666, 0.6637, 0.5526], ["C", 0.8331, 0.9987, 0.5538], ["C", 0.6701, 0.171, 0.5529], ["C", 0.8367, 0.5012, 0.5528], ["C", 0.0008, 0.835, 0.5528], ["C", 0.0005, 0.3323, 0.5527], ["Si", 0.1668, 0.6673, 0.5135], ["Si", 0.3334, 0.0002, 0.5139], ["Si", 0.1668, 0.1661, 0.514], ["Si", 0.3328, 0.4999, 0.5134], ["Si", 0.5006, 0.8342, 0.5135], ["Si", 0.4999, 0.333, 0.5139], ["Si", 0.6665, 0.6661, 0.5137], ["Si", 0.8334, 0.9998, 0.5142], ["Si", 0.6673, 0.1675, 0.5138], ["Si", 0.8337, 0.5, 0.5137], ["Si", 0.0001, 0.834, 0.5137], ["Si", 0.9998, 0.3329, 0.5137], ["C", 0.1667, 0.5, 0.5006], ["C", 0.3333, 0.8333, 0.5006], ["C", 0.1667, 1.0, 0.5006], ["C", 0.3333, 0.3333, 0.5006], ["C", 0.5, 0.6667, 0.5006], ["C", 0.5, 0.1667, 0.5006], ["C", 0.6667, 0.5, 0.5006], ["C", 0.8333, 0.8333, 0.5006], ["C", 0.6667, 1.0, 0.5006], ["C", 0.8333, 0.3333, 0.5006], ["C", 0.0, 0.6667, 0.5006], ["C", 0.0, 0.1667, 0.5006], ["Si", 0.1667, 0.5, 0.4616], ["Si", 0.3333, 0.8333, 0.4616], ["Si", 0.1667, 1.0, 0.4616], ["Si", 0.3333, 0.3333, 0.4616], ["Si", 0.5, 0.6667, 0.4616], ["Si", 0.5, 0.1667, 0.4616], ["Si", 0.6667, 0.5, 0.4616], ["Si", 0.8333, 0.8333, 0.4616], ["Si", 0.6667, 1.0, 0.4616], ["Si", 0.8333, 0.3333, 0.4616], ["Si", 0.0, 0.6667, 0.4616], ["Si", 0.0, 0.1667, 0.4616], ["C", 0.1667, 0.6667, 0.4485], ["C", 0.3333, 0.0, 0.4485], ["C", 0.1667, 0.1667, 0.4485], ["C", 0.3333, 0.5, 0.4485], ["C", 0.5, 0.8333, 0.4485], ["C", 0.5, 0.3333, 0.4485], ["C", 0.6667, 0.6667, 0.4485], ["C", 0.8333, 0.0, 0.4485], ["C", 0.6667, 0.1667, 0.4485], ["C", 0.8333, 0.5, 0.4485], ["C", 0.0, 0.8333, 0.4485], ["C", 0.0, 0.3333, 0.4485], ["Si", 0.1667, 0.6667, 0.4096], ["Si", 0.3333, 0.0, 0.4096], ["Si", 0.1667, 0.1667, 0.4096], ["Si", 0.3333, 0.5, 0.4096], ["Si", 0.5, 0.8333, 0.4096], ["Si", 0.5, 0.3333, 0.4096], ["Si", 0.6667, 0.6667, 0.4096], ["Si", 0.8333, 0.0, 0.4096], ["Si", 0.6667, 0.1667, 0.4096], ["Si", 0.8333, 0.5, 0.4096], ["Si", 0.0, 0.8333, 0.4096], ["Si", 0.0, 0.3333, 0.4096], ["C", 1.0, 0.5, 0.3967], ["C", 0.1667, 0.8333, 0.3967], ["C", 0.0, 0.0, 0.3967], ["C", 0.1667, 0.3333, 0.3967], ["C", 0.3333, 0.6667, 0.3967], ["C", 0.3333, 0.1667, 0.3967], ["C", 0.5, 0.5, 0.3967], ["C", 0.6667, 0.8333, 0.3967], ["C", 0.5, 1.0, 0.3967], ["C", 0.6667, 0.3333, 0.3967], ["C", 0.8333, 0.6667, 0.3967], ["C", 0.8333, 0.1667, 0.3967], ["Si", 1.0, 0.5, 0.3576], ["Si", 0.1667, 0.8333, 0.3576], ["Si", 0.0, 0.0, 0.3576], ["Si", 0.1667, 0.3333, 0.3576], ["Si", 0.3333, 0.6667, 0.3576], ["Si", 0.3333, 0.1667, 0.3576], ["Si", 0.5, 0.5, 0.3576], ["Si", 0.6667, 0.8333, 0.3576], ["Si", 0.5, 1.0, 0.3576], ["Si", 0.6667, 0.3333, 0.3576], ["Si", 0.8333, 0.6667, 0.3576], ["Si", 0.8333, 0.1667, 0.3576], ["C", 0.1667, 0.6667, 0.3446], ["C", 0.3333, 0.0, 0.3446], ["C", 0.1667, 0.1667, 0.3446], ["C", 0.3333, 0.5, 0.3446], ["C", 0.5, 0.8333, 0.3446], ["C", 0.5, 0.3333, 0.3446], ["C", 0.6667, 0.6667, 0.3446], ["C", 0.8333, 0.0, 0.3446], ["C", 0.6667, 0.1667, 0.3446], ["C", 0.8333, 0.5, 0.3446], ["C", 0.0, 0.8333, 0.3446], ["C", 0.0, 0.3333, 0.3446], ["H", 0.1667, 0.6667, 0.3226], ["H", 0.3333, 0.0, 0.3226], ["H", 0.1667, 0.1667, 0.3226], ["H", 0.3333, 0.5, 0.3226], ["H", 0.5, 0.8333, 0.3226], ["H", 0.5, 0.3333, 0.3226], ["H", 0.6667, 0.6667, 0.3226], ["H", 0.8333, 0.0, 0.3226], ["H", 0.6667, 0.1667, 0.3226], ["H", 0.8333, 0.5, 0.3226], ["H", 0.0, 0.8333, 0.3226], ["H", 0.0, 0.3333, 0.3226], ["Si", 0.9991, 0.5011, 0.9995], ["Si", 0.1645, 0.8322, 0.9985], ["Si", 0.9982, 0.0011, 0.998], ["Si", 0.1626, 0.3336, 0.0006], ["Si", 0.3304, 0.6655, 0.9989], ["Si", 0.3311, 0.1673, 0.9996], ["Si", 0.4942, 0.4988, 0.0012], ["Si", 0.6667, 0.8329, 0.0011], ["Si", 0.4979, 0.9993, 0.999], ["Si", 0.6677, 0.3361, 0.9996], ["Si", 0.8305, 0.6667, 0.9988], ["Si", 0.8295, 0.1651, 0.0004], ["C", 0.1652, 0.6674, 0.0125], ["C", 0.3313, 0.9995, 0.0119], ["C", 0.1646, 0.1665, 0.0125], ["C", 0.3291, 0.5001, 0.0135], ["C", 0.4982, 0.8333, 0.0125], ["C", 0.4983, 0.3327, 0.0128], ["C", 0.6647, 0.6649, 0.0131], ["C", 0.8334, 0.0006, 0.0131], ["C", 0.6633, 0.1661, 0.0127], ["C", 0.8333, 0.5024, 0.0126], ["C", 0.9981, 0.8336, 0.0116], ["C", 0.9959, 0.3332, 0.013], ["Si", 0.1664, 0.6669, 0.0515], ["Si", 0.3329, 0.9997, 0.0514], ["Si", 0.1662, 0.1663, 0.0516], ["Si", 0.3325, 0.5002, 0.0521], ["Si", 0.4994, 0.8334, 0.0516], ["Si", 0.4996, 0.3329, 0.0519], ["Si", 0.6667, 0.6663, 0.052], ["Si", 0.8339, 0.0003, 0.0519], ["Si", 0.6658, 0.1663, 0.0517], ["Si", 0.8336, 0.5008, 0.0517], ["Si", 0.9997, 0.8333, 0.0512], ["Si", 0.9992, 0.3335, 0.0519], ["C", 0.1667, 0.5, 0.0648], ["C", 0.3333, 0.8333, 0.0648], ["C", 0.1667, 1.0, 0.0648], ["C", 0.3333, 0.3333, 0.0648], ["C", 0.5, 0.6667, 0.0648], ["C", 0.5, 0.1667, 0.0648], ["C", 0.6667, 0.5, 0.0648], ["C", 0.8333, 0.8333, 0.0648], ["C", 0.6667, 1.0, 0.0648], ["C", 0.8333, 0.3333, 0.0648], ["C", 0.0, 0.6667, 0.0648], ["C", 0.0, 0.1667, 0.0648], ["Si", 0.1667, 0.5, 0.1039], ["Si", 0.3333, 0.8333, 0.1039], ["Si", 0.1667, 1.0, 0.1039], ["Si", 0.3333, 0.3333, 0.1039], ["Si", 0.5, 0.6667, 0.1039], ["Si", 0.5, 0.1667, 0.1039], ["Si", 0.6667, 0.5, 0.1039], ["Si", 0.8333, 0.8333, 0.1039], ["Si", 0.6667, 1.0, 0.1039], ["Si", 0.8333, 0.3333, 0.1039], ["Si", 0.0, 0.6667, 0.1039], ["Si", 0.0, 0.1667, 0.1039], ["C", 0.1667, 0.6667, 0.1169], ["C", 0.3333, 0.0, 0.1169], ["C", 0.1667, 0.1667, 0.1169], ["C", 0.3333, 0.5, 0.1169], ["C", 0.5, 0.8333, 0.1169], ["C", 0.5, 0.3333, 0.1169], ["C", 0.6667, 0.6667, 0.1169], ["C", 0.8333, 0.0, 0.1169], ["C", 0.6667, 0.1667, 0.1169], ["C", 0.8333, 0.5, 0.1169], ["C", 0.0, 0.8333, 0.1169], ["C", 0.0, 0.3333, 0.1169], ["Si", 0.1667, 0.6667, 0.1559], ["Si", 0.3333, 0.0, 0.1559], ["Si", 0.1667, 0.1667, 0.1559], ["Si", 0.3333, 0.5, 0.1559], ["Si", 0.5, 0.8333, 0.1559], ["Si", 0.5, 0.3333, 0.1559], ["Si", 0.6667, 0.6667, 0.1559], ["Si", 0.8333, 0.0, 0.1559], ["Si", 0.6667, 0.1667, 0.1559], ["Si", 0.8333, 0.5, 0.1559], ["Si", 0.0, 0.8333, 0.1559], ["Si", 0.0, 0.3333, 0.1559], ["C", 1.0, 0.5, 0.1687], ["C", 0.1667, 0.8333, 0.1687], ["C", 0.0, 0.0, 0.1687], ["C", 0.1667, 0.3333, 0.1687], ["C", 0.3333, 0.6667, 0.1687], ["C", 0.3333, 0.1667, 0.1687], ["C", 0.5, 0.5, 0.1687], ["C", 0.6667, 0.8333, 0.1687], ["C", 0.5, 1.0, 0.1687], ["C", 0.6667, 0.3333, 0.1687], ["C", 0.8333, 0.6667, 0.1687], ["C", 0.8333, 0.1667, 0.1687], ["Si", 1.0, 0.5, 0.2078], ["Si", 0.1667, 0.8333, 0.2078], ["Si", 0.0, 0.0, 0.2078], ["Si", 0.1667, 0.3333, 0.2078], ["Si", 0.3333, 0.6667, 0.2078], ["Si", 0.3333, 0.1667, 0.2078], ["Si", 0.5, 0.5, 0.2078], ["Si", 0.6667, 0.8333, 0.2078], ["Si", 0.5, 1.0, 0.2078], ["Si", 0.6667, 0.3333, 0.2078], ["Si", 0.8333, 0.6667, 0.2078], ["Si", 0.8333, 0.1667, 0.2078], ["C", 0.1667, 0.6667, 0.2208], ["C", 0.3333, 0.0, 0.2208], ["C", 0.1667, 0.1667, 0.2208], ["C", 0.3333, 0.5, 0.2208], ["C", 0.5, 0.8333, 0.2208], ["C", 0.5, 0.3333, 0.2208], ["C", 0.6667, 0.6667, 0.2208], ["C", 0.8333, 0.0, 0.2208], ["C", 0.6667, 0.1667, 0.2208], ["C", 0.8333, 0.5, 0.2208], ["C", 0.0, 0.8333, 0.2208], ["C", 0.0, 0.3333, 0.2208], ["H", 0.1667, 0.6667, 0.2429], ["H", 0.3333, 0.0, 0.2429], ["H", 0.1667, 0.1667, 0.2429], ["H", 0.3333, 0.5, 0.2429], ["H", 0.5, 0.8333, 0.2429], ["H", 0.5, 0.3333, 0.2429], ["H", 0.6667, 0.6667, 0.2429], ["H", 0.8333, 0.0, 0.2429], ["H", 0.6667, 0.1667, 0.2429], ["H", 0.8333, 0.5, 0.2429], ["H", 0.0, 0.8333, 0.2429], ["H", 0.0, 0.3333, 0.2429], ["O", 0.5238, 0.0349, 0.9111], ["Tb", 0.7972, 0.0112, 0.7482], ["Tb", 0.9533, 0.6229, 0.9335], ["Tb", 0.1335, 0.9815, 0.9331], ["Tb", 0.1935, 0.5046, 0.6249], ["Sr", 0.5862, 0.5344, 0.8715], ["O", 0.645, 0.8076, 0.7737], ["Sr", 0.1483, 0.0709, 0.8044], ["O", 0.1654, 0.831, 0.9642], ["O", 0.8917, 0.9142, 0.8354], ["O", 0.7635, 0.168, 0.7714], ["Tb", 0.3398, 0.8514, 0.6245], ["Tb", 0.521, 0.2068, 0.9368], ["O", 0.5947, 0.9843, 0.8349], ["O", 0.1428, 0.3278, 0.9093], ["O", 0.8319, 0.165, 0.6007], ["O", 0.1012, 0.5102, 0.7554], ["O", 0.444, 0.1629, 0.796], ["O", 0.842, 0.6664, 0.599], ["O", 0.1561, 0.3355, 0.967], ["Tb", 0.1308, 0.9132, 0.7365], ["O", 0.4821, 0.4977, 0.9677], ["O", 0.1459, 0.7932, 0.9117], ["O", 0.0343, 0.348, 0.6523], ["O", 0.5239, 0.4449, 0.9159], ["O", 0.6984, 0.2064, 0.6607], ["O", 0.941, 0.0537, 0.664], ["O", 0.0563, 0.0119, 0.891], ["O", 0.5211, 0.6233, 0.8317], ["O", 0.3372, 0.1646, 0.6009], ["Sr", 0.1078, 0.6444, 0.695], ["O", 0.3405, 0.6805, 0.5981], ["O", 0.0378, 0.826, 0.6898], ["Sr", 0.3529, 0.9147, 0.8152], ["O", 0.673, 0.3403, 0.9662], ["O", 0.0187, 0.5022, 0.5991], ["Sr", 0.689, 0.2361, 0.8109], ["O", 0.8292, 0.1158, 0.9046], ["O", 0.4784, 0.4927, 0.5987], ["O", 0.5962, 0.2643, 0.7244], ["O", 0.498, 0.9996, 0.9643], ["O", 0.9106, 0.434, 0.9105], ["O", 0.2547, 0.2976, 0.8534], ["Tb", 0.5066, 0.1915, 0.6311], ["Tb", 0.6743, 0.8412, 0.8191], ["Tb", 0.6351, 0.6509, 0.9391], ["O", 0.9996, 0.5006, 0.9655], ["O", 0.8952, 0.8674, 0.7397], ["Tb", 0.8558, 0.456, 0.8695], ["O", 0.8295, 0.6445, 0.8923], ["O", 0.5226, 0.3713, 0.655], ["O", 0.6055, 0.2862, 0.865], ["O", 0.2938, 0.8442, 0.7263], ["O", 0.2293, 0.1437, 0.7478], ["O", 0.7912, 0.771, 0.6479], ["Tb", 0.8895, 0.2044, 0.6862], ["O", 0.3745, 0.0055, 0.656], ["O", 0.1774, 0.307, 0.7942], ["Tb", 0.3427, 0.8075, 0.9333], ["O", 0.6751, 0.3465, 0.6003], ["Tb", 0.6638, 0.1038, 0.8741], ["Tb", 0.6806, 0.9847, 0.9372], ["O", 0.8082, 0.5133, 0.7708], ["Tb", 0.8146, 0.9704, 0.625], ["Tb", 0.8628, 0.363, 0.7454], ["Tb", 0.4599, 0.2695, 0.7573], ["Sr", 0.1752, 0.1761, 0.6349], ["Tb", 0.0326, 0.6261, 0.7939], ["O", 0.2198, 0.974, 0.8458], ["O", 0.4435, 0.4732, 0.7543], ["Tb", 0.982, 0.3202, 0.9382], ["O", 0.7141, 0.9815, 0.7071], ["O", 0.5104, 0.0195, 0.5994], ["Tb", 0.2928, 0.479, 0.8229], ["O", 0.3238, 0.1597, 0.9136], ["O", 0.7078, 0.612, 0.7089], ["Tb", 0.3393, 0.1654, 0.8696], ["O", 0.9547, 0.6199, 0.837], ["O", 0.3278, 0.6676, 0.9655], ["O", 0.1612, 0.8337, 0.6], ["O", 0.9997, 0.9978, 0.6015], ["Tb", 0.9919, 0.7417, 0.6357], ["O", 0.3314, 0.1698, 0.9652], ["Tb", 0.9961, 0.827, 0.8636], ["Tb", 0.1847, 0.3363, 0.7517], ["Tb", 0.6497, 0.5619, 0.6271], ["Tb", 0.7021, 0.6413, 0.7523], ["Tb", 0.0222, 0.1866, 0.8765], ["O", 0.8899, 0.412, 0.7022], ["Tb", 0.8518, 0.3505, 0.6286], ["O", 0.1296, 0.8446, 0.7807], ["O", 0.1689, 0.6746, 0.6477], ["O", 0.8341, 0.5295, 0.6493], ["Tb", 0.8439, 0.8417, 0.6913], ["O", 0.6523, 0.8116, 0.5993], ["O", 0.823, 0.1591, 0.9665], ["Sr", 0.3615, 0.7079, 0.7578], ["O", 0.9768, 0.221, 0.7294], ["O", 0.8235, 0.6654, 0.9644], ["O", 0.1673, 0.3284, 0.5992], ["O", 0.0022, 0.0042, 0.9644], ["Sr", 0.5034, 0.0273, 0.6988], ["O", 0.8726, 0.2691, 0.854], ["O", 0.2538, 0.6517, 0.806], ["Tb", 0.3138, 0.3462, 0.9366], ["O", 0.5389, 0.7698, 0.9178], ["O", 0.6741, 0.8309, 0.9676], ["Tb", 0.6935, 0.4196, 0.6881]]}, "structure_after_r2scan": {"lattice_angstrom": [[9.228, 5.328, 0.0], [-9.228, 5.328, 0.0], [0.0, 0.0, 48.463]], "sites_fractional": [["Si", 0.0038, 0.4998, 0.5651], ["Si", 0.1653, 0.8328, 0.5654], ["Si", 0.0002, 0.9977, 0.5666], ["Si", 0.1653, 0.329, 0.5652], ["Si", 0.3358, 0.6691, 0.5642], ["Si", 0.3333, 0.1649, 0.5667], ["Si", 0.4927, 0.496, 0.5656], ["Si", 0.6618, 0.8254, 0.5661], ["Si", 0.504, 0.0043, 0.5655], ["Si", 0.6678, 0.3361, 0.5657], ["Si", 0.8346, 0.6653, 0.5651], ["Si", 0.8325, 0.1648, 0.5663], ["C", 0.1673, 0.6676, 0.5524], ["C", 0.3336, 0.999, 0.5531], ["C", 0.1665, 0.1634, 0.5531], ["C", 0.33, 0.499, 0.5521], ["C", 0.502, 0.8357, 0.5525], ["C", 0.4991, 0.3318, 0.5531], ["C", 0.6649, 0.6619, 0.5528], ["C", 0.832, 0.9968, 0.5539], ["C", 0.669, 0.1695, 0.5529], ["C", 0.8359, 0.4996, 0.5527], ["C", 0.9998, 0.8332, 0.5528], ["C", 0.9992, 0.3307, 0.5527], ["Si", 0.1666, 0.6668, 0.5134], ["Si", 0.3333, 0.9998, 0.5139], ["Si", 0.1666, 0.1657, 0.5139], ["Si", 0.3326, 0.4997, 0.5134], ["Si", 0.5006, 0.834, 0.5135], ["Si", 0.4997, 0.3328, 0.5139], ["Si", 0.6662, 0.6656, 0.5138], ["Si", 0.8331, 0.9993, 0.5142], ["Si", 0.6672, 0.1673, 0.5137], ["Si", 0.8336, 0.4996, 0.5136], ["Si", 0.0, 0.8336, 0.5136], ["Si", 0.9996, 0.3327, 0.5137], ["C", 0.1667, 0.5, 0.5006], ["C", 0.3333, 0.8333, 0.5006], ["C", 0.1667, 1.0, 0.5006], ["C", 0.3333, 0.3333, 0.5006], ["C", 0.5, 0.6667, 0.5006], ["C", 0.5, 0.1667, 0.5006], ["C", 0.6667, 0.5, 0.5006], ["C", 0.8333, 0.8333, 0.5006], ["C", 0.6667, 1.0, 0.5006], ["C", 0.8333, 0.3333, 0.5006], ["C", 0.0, 0.6667, 0.5006], ["C", 0.0, 0.1667, 0.5006], ["Si", 0.1667, 0.5, 0.4616], ["Si", 0.3333, 0.8333, 0.4616], ["Si", 0.1667, 1.0, 0.4616], ["Si", 0.3333, 0.3333, 0.4616], ["Si", 0.5, 0.6667, 0.4616], ["Si", 0.5, 0.1667, 0.4616], ["Si", 0.6667, 0.5, 0.4616], ["Si", 0.8333, 0.8333, 0.4616], ["Si", 0.6667, 1.0, 0.4616], ["Si", 0.8333, 0.3333, 0.4616], ["Si", 0.0, 0.6667, 0.4616], ["Si", 0.0, 0.1667, 0.4616], ["C", 0.1667, 0.6667, 0.4485], ["C", 0.3333, 0.0, 0.4485], ["C", 0.1667, 0.1667, 0.4485], ["C", 0.3333, 0.5, 0.4485], ["C", 0.5, 0.8333, 0.4485], ["C", 0.5, 0.3333, 0.4485], ["C", 0.6667, 0.6667, 0.4485], ["C", 0.8333, 0.0, 0.4485], ["C", 0.6667, 0.1667, 0.4485], ["C", 0.8333, 0.5, 0.4485], ["C", 0.0, 0.8333, 0.4485], ["C", 0.0, 0.3333, 0.4485], ["Si", 0.1667, 0.6667, 0.4096], ["Si", 0.3333, 0.0, 0.4096], ["Si", 0.1667, 0.1667, 0.4096], ["Si", 0.3333, 0.5, 0.4096], ["Si", 0.5, 0.8333, 0.4096], ["Si", 0.5, 0.3333, 0.4096], ["Si", 0.6667, 0.6667, 0.4096], ["Si", 0.8333, 0.0, 0.4096], ["Si", 0.6667, 0.1667, 0.4096], ["Si", 0.8333, 0.5, 0.4096], ["Si", 0.0, 0.8333, 0.4096], ["Si", 0.0, 0.3333, 0.4096], ["C", 1.0, 0.5, 0.3967], ["C", 0.1667, 0.8333, 0.3967], ["C", 0.0, 0.0, 0.3967], ["C", 0.1667, 0.3333, 0.3967], ["C", 0.3333, 0.6667, 0.3967], ["C", 0.3333, 0.1667, 0.3967], ["C", 0.5, 0.5, 0.3967], ["C", 0.6667, 0.8333, 0.3967], ["C", 0.5, 1.0, 0.3967], ["C", 0.6667, 0.3333, 0.3967], ["C", 0.8333, 0.6667, 0.3967], ["C", 0.8333, 0.1667, 0.3967], ["Si", 1.0, 0.5, 0.3576], ["Si", 0.1667, 0.8333, 0.3576], ["Si", 0.0, 0.0, 0.3576], ["Si", 0.1667, 0.3333, 0.3576], ["Si", 0.3333, 0.6667, 0.3576], ["Si", 0.3333, 0.1667, 0.3576], ["Si", 0.5, 0.5, 0.3576], ["Si", 0.6667, 0.8333, 0.3576], ["Si", 0.5, 1.0, 0.3576], ["Si", 0.6667, 0.3333, 0.3576], ["Si", 0.8333, 0.6667, 0.3576], ["Si", 0.8333, 0.1667, 0.3576], ["C", 0.1667, 0.6667, 0.3446], ["C", 0.3333, 0.0, 0.3446], ["C", 0.1667, 0.1667, 0.3446], ["C", 0.3333, 0.5, 0.3446], ["C", 0.5, 0.8333, 0.3446], ["C", 0.5, 0.3333, 0.3446], ["C", 0.6667, 0.6667, 0.3446], ["C", 0.8333, 0.0, 0.3446], ["C", 0.6667, 0.1667, 0.3446], ["C", 0.8333, 0.5, 0.3446], ["C", 0.0, 0.8333, 0.3446], ["C", 0.0, 0.3333, 0.3446], ["H", 0.1667, 0.6667, 0.3226], ["H", 0.3333, 0.0, 0.3226], ["H", 0.1667, 0.1667, 0.3226], ["H", 0.3333, 0.5, 0.3226], ["H", 0.5, 0.8333, 0.3226], ["H", 0.5, 0.3333, 0.3226], ["H", 0.6667, 0.6667, 0.3226], ["H", 0.8333, 0.0, 0.3226], ["H", 0.6667, 0.1667, 0.3226], ["H", 0.8333, 0.5, 0.3226], ["H", 0.0, 0.8333, 0.3226], ["H", 0.0, 0.3333, 0.3226], ["Si", 0.0009, 0.5006, 0.9996], ["Si", 0.166, 0.8339, 0.9991], ["Si", 0.9984, 0.0017, 0.9984], ["Si", 0.1649, 0.3338, 0.0005], ["Si", 0.3333, 0.6673, 0.9987], ["Si", 0.333, 0.168, 0.9994], ["Si", 0.4955, 0.4987, 0.0015], ["Si", 0.6666, 0.8317, 0.0013], ["Si", 0.5002, 0.0015, 0.9996], ["Si", 0.6691, 0.3377, 0.9997], ["Si", 0.8352, 0.6678, 0.0], ["Si", 0.8301, 0.1649, 0.0004], ["C", 0.167, 0.668, 0.0121], ["C", 0.3327, 0.0005, 0.012], ["C", 0.1662, 0.1668, 0.0124], ["C", 0.3307, 0.5012, 0.0133], ["C", 0.4996, 0.8342, 0.0125], ["C", 0.4995, 0.3332, 0.0129], ["C", 0.6665, 0.6647, 0.0132], ["C", 0.8331, 0.0, 0.013], ["C", 0.6653, 0.1681, 0.0127], ["C", 0.8355, 0.5022, 0.0128], ["C", 0.0006, 0.8355, 0.0121], ["C", 0.9977, 0.3327, 0.0128], ["Si", 0.1667, 0.6669, 0.0515], ["Si", 0.3331, 1.0, 0.0515], ["Si", 0.1665, 0.1664, 0.0516], ["Si", 0.3325, 0.5004, 0.052], ["Si", 0.4996, 0.8335, 0.0517], ["Si", 0.4997, 0.3328, 0.0518], ["Si", 0.6669, 0.666, 0.0521], ["Si", 0.8337, 0.0001, 0.0519], ["Si", 0.6662, 0.1667, 0.0517], ["Si", 0.8338, 0.5004, 0.0518], ["Si", 0.0002, 0.8338, 0.0515], ["Si", 0.9994, 0.3332, 0.0518], ["C", 0.1667, 0.5, 0.0648], ["C", 0.3333, 0.8333, 0.0648], ["C", 0.1667, 1.0, 0.0648], ["C", 0.3333, 0.3333, 0.0648], ["C", 0.5, 0.6667, 0.0648], ["C", 0.5, 0.1667, 0.0648], ["C", 0.6667, 0.5, 0.0648], ["C", 0.8333, 0.8333, 0.0648], ["C", 0.6667, 1.0, 0.0648], ["C", 0.8333, 0.3333, 0.0648], ["C", 0.0, 0.6667, 0.0648], ["C", 0.0, 0.1667, 0.0648], ["Si", 0.1667, 0.5, 0.1039], ["Si", 0.3333, 0.8333, 0.1039], ["Si", 0.1667, 1.0, 0.1039], ["Si", 0.3333, 0.3333, 0.1039], ["Si", 0.5, 0.6667, 0.1039], ["Si", 0.5, 0.1667, 0.1039], ["Si", 0.6667, 0.5, 0.1039], ["Si", 0.8333, 0.8333, 0.1039], ["Si", 0.6667, 1.0, 0.1039], ["Si", 0.8333, 0.3333, 0.1039], ["Si", 0.0, 0.6667, 0.1039], ["Si", 0.0, 0.1667, 0.1039], ["C", 0.1667, 0.6667, 0.1169], ["C", 0.3333, 0.0, 0.1169], ["C", 0.1667, 0.1667, 0.1169], ["C", 0.3333, 0.5, 0.1169], ["C", 0.5, 0.8333, 0.1169], ["C", 0.5, 0.3333, 0.1169], ["C", 0.6667, 0.6667, 0.1169], ["C", 0.8333, 0.0, 0.1169], ["C", 0.6667, 0.1667, 0.1169], ["C", 0.8333, 0.5, 0.1169], ["C", 0.0, 0.8333, 0.1169], ["C", 0.0, 0.3333, 0.1169], ["Si", 0.1667, 0.6667, 0.1559], ["Si", 0.3333, 0.0, 0.1559], ["Si", 0.1667, 0.1667, 0.1559], ["Si", 0.3333, 0.5, 0.1559], ["Si", 0.5, 0.8333, 0.1559], ["Si", 0.5, 0.3333, 0.1559], ["Si", 0.6667, 0.6667, 0.1559], ["Si", 0.8333, 0.0, 0.1559], ["Si", 0.6667, 0.1667, 0.1559], ["Si", 0.8333, 0.5, 0.1559], ["Si", 0.0, 0.8333, 0.1559], ["Si", 0.0, 0.3333, 0.1559], ["C", 1.0, 0.5, 0.1687], ["C", 0.1667, 0.8333, 0.1687], ["C", 0.0, 0.0, 0.1687], ["C", 0.1667, 0.3333, 0.1687], ["C", 0.3333, 0.6667, 0.1687], ["C", 0.3333, 0.1667, 0.1687], ["C", 0.5, 0.5, 0.1687], ["C", 0.6667, 0.8333, 0.1687], ["C", 0.5, 1.0, 0.1687], ["C", 0.6667, 0.3333, 0.1687], ["C", 0.8333, 0.6667, 0.1687], ["C", 0.8333, 0.1667, 0.1687], ["Si", 1.0, 0.5, 0.2078], ["Si", 0.1667, 0.8333, 0.2078], ["Si", 0.0, 0.0, 0.2078], ["Si", 0.1667, 0.3333, 0.2078], ["Si", 0.3333, 0.6667, 0.2078], ["Si", 0.3333, 0.1667, 0.2078], ["Si", 0.5, 0.5, 0.2078], ["Si", 0.6667, 0.8333, 0.2078], ["Si", 0.5, 1.0, 0.2078], ["Si", 0.6667, 0.3333, 0.2078], ["Si", 0.8333, 0.6667, 0.2078], ["Si", 0.8333, 0.1667, 0.2078], ["C", 0.1667, 0.6667, 0.2208], ["C", 0.3333, 0.0, 0.2208], ["C", 0.1667, 0.1667, 0.2208], ["C", 0.3333, 0.5, 0.2208], ["C", 0.5, 0.8333, 0.2208], ["C", 0.5, 0.3333, 0.2208], ["C", 0.6667, 0.6667, 0.2208], ["C", 0.8333, 0.0, 0.2208], ["C", 0.6667, 0.1667, 0.2208], ["C", 0.8333, 0.5, 0.2208], ["C", 0.0, 0.8333, 0.2208], ["C", 0.0, 0.3333, 0.2208], ["H", 0.1667, 0.6667, 0.2429], ["H", 0.3333, 0.0, 0.2429], ["H", 0.1667, 0.1667, 0.2429], ["H", 0.3333, 0.5, 0.2429], ["H", 0.5, 0.8333, 0.2429], ["H", 0.5, 0.3333, 0.2429], ["H", 0.6667, 0.6667, 0.2429], ["H", 0.8333, 0.0, 0.2429], ["H", 0.6667, 0.1667, 0.2429], ["H", 0.8333, 0.5, 0.2429], ["H", 0.0, 0.8333, 0.2429], ["H", 0.0, 0.3333, 0.2429], ["O", 0.5269, 0.0188, 0.9121], ["Tb", 0.7848, 0.9975, 0.7479], ["Tb", 0.9592, 0.6229, 0.9336], ["Tb", 0.1285, 0.988, 0.9323], ["Tb", 0.1935, 0.4997, 0.6244], ["Sr", 0.5962, 0.6035, 0.8773], ["O", 0.6364, 0.7917, 0.7725], ["Sr", 0.1326, 0.0445, 0.8067], ["O", 0.1678, 0.8354, 0.9643], ["O", 0.8965, 0.8907, 0.8337], ["O", 0.7462, 0.1507, 0.7707], ["Tb", 0.3378, 0.8503, 0.6242], ["Tb", 0.5298, 0.2079, 0.9359], ["O", 0.5994, 0.9699, 0.8347], ["O", 0.1582, 0.3405, 0.9086], ["O", 0.8298, 0.1613, 0.6005], ["O", 0.0983, 0.4923, 0.755], ["O", 0.4433, 0.149, 0.7978], ["O", 0.8415, 0.6632, 0.5989], ["O", 0.1616, 0.3345, 0.9668], ["Tb", 0.1301, 0.8981, 0.7378], ["O", 0.4838, 0.4967, 0.9678], ["O", 0.1426, 0.8026, 0.9109], ["O", 0.0302, 0.3414, 0.6528], ["O", 0.535, 0.4394, 0.9153], ["O", 0.6913, 0.1954, 0.6608], ["O", 0.9425, 0.0453, 0.6651], ["O", 0.0527, 0.0166, 0.8902], ["O", 0.5406, 0.6166, 0.8302], ["O", 0.3339, 0.1616, 0.6006], ["Sr", 0.1035, 0.63, 0.6952], ["O", 0.3388, 0.6788, 0.5981], ["O", 0.03, 0.81, 0.6943], ["Sr", 0.3538, 0.8985, 0.8174], ["O", 0.6741, 0.3464, 0.9662], ["O", 0.0174, 0.5003, 0.5994], ["Sr", 0.6906, 0.2195, 0.8127], ["O", 0.8442, 0.1253, 0.9058], ["O", 0.4738, 0.4888, 0.5989], ["O", 0.5913, 0.2593, 0.7254], ["O", 0.5, 0.0038, 0.9648], ["O", 0.9159, 0.4336, 0.9102], ["O", 0.2615, 0.2959, 0.8491], ["Tb", 0.5021, 0.1902, 0.6306], ["Tb", 0.6826, 0.8328, 0.8176], ["Tb", 0.6534, 0.6442, 0.9412], ["O", 0.003, 0.4993, 0.9655], ["O", 0.8945, 0.858, 0.7428], ["Tb", 0.8423, 0.4479, 0.8704], ["O", 0.8359, 0.6433, 0.8937], ["O", 0.5176, 0.3698, 0.6557], ["O", 0.6039, 0.2561, 0.8653], ["O", 0.2932, 0.8308, 0.7258], ["O", 0.2327, 0.1314, 0.747], ["O", 0.7904, 0.7649, 0.6487], ["Tb", 0.8801, 0.1935, 0.6858], ["O", 0.3619, 0.0053, 0.6559], ["O", 0.1313, 0.262, 0.7936], ["Tb", 0.334, 0.8254, 0.9366], ["O", 0.6739, 0.3467, 0.6002], ["Tb", 0.6701, 0.0879, 0.8746], ["Tb", 0.6883, 0.9773, 0.9368], ["O", 0.8154, 0.5058, 0.7723], ["Tb", 0.8155, 0.9686, 0.6247], ["Tb", 0.8556, 0.351, 0.7457], ["Tb", 0.4558, 0.2579, 0.7602], ["Sr", 0.1729, 0.1707, 0.6345], ["Tb", 0.04, 0.6068, 0.7959], ["O", 0.2314, 0.9735, 0.8474], ["O", 0.4161, 0.4502, 0.7669], ["Tb", 0.9867, 0.3175, 0.9382], ["O", 0.7038, 0.9665, 0.7063], ["O", 0.5102, 0.0191, 0.5995], ["Tb", 0.3237, 0.4594, 0.8136], ["O", 0.3277, 0.1565, 0.9128], ["O", 0.6936, 0.6024, 0.7119], ["Tb", 0.3583, 0.1776, 0.8685], ["O", 0.9714, 0.6137, 0.8389], ["O", 0.3358, 0.6751, 0.9648], ["O", 0.1602, 0.8306, 0.5998], ["O", 0.9982, 0.9934, 0.6013], ["Tb", 0.9903, 0.7339, 0.6346], ["O", 0.3354, 0.1705, 0.9648], ["Tb", 0.0093, 0.8233, 0.866], ["Tb", 0.1661, 0.3112, 0.7525], ["Tb", 0.6487, 0.5576, 0.6266], ["Tb", 0.7156, 0.6404, 0.7552], ["Tb", 0.0374, 0.2039, 0.8752], ["O", 0.8818, 0.4034, 0.7025], ["Tb", 0.8483, 0.3437, 0.6284], ["O", 0.1355, 0.8249, 0.7818], ["O", 0.167, 0.6701, 0.6481], ["O", 0.8299, 0.5221, 0.6498], ["Tb", 0.841, 0.8346, 0.6919], ["O", 0.6515, 0.8076, 0.5997], ["O", 0.822, 0.157, 0.9664], ["Sr", 0.3599, 0.6962, 0.7576], ["O", 0.9612, 0.205, 0.7292], ["O", 0.8392, 0.6701, 0.9656], ["O", 0.161, 0.3215, 0.5989], ["O", 0.9983, 0.0046, 0.9646], ["Sr", 0.494, 0.0219, 0.6984], ["O", 0.8716, 0.2627, 0.8541], ["O", 0.266, 0.633, 0.8048], ["Tb", 0.3235, 0.3472, 0.9367], ["O", 0.6089, 0.7742, 0.911], ["O", 0.6676, 0.8218, 0.9677], ["Tb", 0.6864, 0.4157, 0.6889]]}, "definitions": "The barrier for holes is the channel's valence edge less the insulator's, and that for electrons is the insulator's conduction edge less the channel's. By our own rule, the glass's valence edge passes over one filled level for every 20 anions, which in oxides usually puts it 0.2 to 0.7 eV under the highest, and with nitrogen can put it further. Its conduction edge passes over up to as many empty levels that are spread over fewer than ten atoms.", "run_times": ["r²SCAN and HSE06 on the channel's crystal in our DFT code (8 atoms): 8 s on 16 vCPUs (Intel Xeon).", "melt, quench and vibrations of the glass with PET-MAD, 6 runs (96 atoms): 1,608 to 1,834 s each on 4 vCPUs (AMD EPYC).", "r²SCAN relaxation of the glass in our DFT code, 6 runs (96 atoms): 208 to 1,047 s each on 16 vCPUs (Intel Xeon).", "levels of the glass in our DFT code, once with HSE06 and twice with dielectric-dependent PBE0, 6 runs (96 atoms): 260 to 609 s each on 16 vCPUs (Intel Xeon).", "melt and quench of the insulator on the channel with PET-MAD, 10 runs (276 atoms): 628 to 2,220 s each on 16 vCPUs (AMD EPYC, Intel Xeon).", "r²SCAN relaxation of the stack in our DFT code, 10 runs (372 atoms): 329 to 568 s each on 16 vCPUs (Intel Xeon)."]}